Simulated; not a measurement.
{"property": "binding energies and charge levels of a defect pair", "host": "monoclinic ZrO₂", "formula": "ZrO2", "space_group": "P2_1/c", "defect": "Nb on a site of Zr next to Sr on a site of Zr", "symbol": "Nb_Zr–Sr_Zr", "method": "The defects' values and the gaps are calculated by DFT, and not measured. The main ones are the hybrid HSE06's, with PBE0's and r²SCAN's beside them where those were obtained. The program is the DFT code, a plane-wave PAW code, at 420 eV, with one mean-value k-point in each supercell. In every functional the cell is held at r²SCAN's lattice, and the host's sites and the distances between them are r²SCAN's. At each charge r²SCAN relaxed many starts in the small cell (sites, bonds made or broken, spins and random moves), and the best of those in the main cell. HSE06 then relaxed the best few at the charges that might be stable, with further starts where a carrier might settle on one atom. PBE0, whose gap is wider, relaxed HSE06's lowest states again. Charged cells have Kumagai and Oba's correction (Phys. Rev. B 89, 195205), by our own code, with the static permittivity. Band edges are the perfect crystal's in the same functional, a hybrid's from a coarse mesh plus r²SCAN's change to a fine one, and they aren't shifted to the measured gap. As a check of the size, r²SCAN's lowest structures were relaxed again in the large cell. There is no spin–orbit coupling, dispersion term or vibrational energy. Each run's spin is collinear and fixed. Open shells with no net spin were tried only on dangling bonds in a covalent crystal, or where some moments had turned over by themselves. Holes on separate anions were mostly tried only with parallel spins, so their net spin is undecided.", "known_error": "Against 60 measured levels of pairs, most of them in Si and none a deep one in an oxide, this method's HSE06 missed by 0.09 eV on average and by at most 0.42, so close levels or spins may be in the wrong order, and 14 of the 60 came out metastable or at or beyond a band's edge. Against 18 measured binding energies HSE06 missed by 0.21 eV on average and by at most 0.74, nearly always binding too strongly. Other functionals' values weren't checked against measurements. Levels in wide-gap oxides and nitrides are probably less sure, since they move with the share of exact exchange. The large cell moved about 95% of r²SCAN's levels and bindings by 0.09 eV or less, though it tends to move a layered host's further. Searching 61 defects again, with three times the random moves, found a lower state in HSE06 for 5 of them, by 0.2 to 0.5 eV, and at 7 of 183 stable charges.", "definitions": "The two parts are nearest neighbours of their kinds of site, and an interstitial lies beside its partner or on an atom beside it. A binding energy is the separate parts' energy less the pair's, so it's positive where they attract. At a fixed charge the parts share it in the cheapest way that their counted states allow, which may leave a hole (h⁺) or an electron (e⁻) to the crystal. At a given Fermi level each has its own stable charge, and electrons come and go at that level. A neutral defect is the lowest of its neutral state and its charged ones with their carriers given to the crystal, at the band's edge or self-trapped. Each charge has the lowest sites, shape and spin that were found for it, so a level may join states on unlike sites. Levels are thermodynamic. Stable charges, structures and unlabelled values are HSE06's. A level at or just beyond an edge is of a localised state, and may lie inside the real gap, above all where HSE06's is too narrow. Another functional's values are for the same charges, from its own valence band, and may lie outside its own gap. They're left out where no such state was obtained in it, or its lowest isn't counted. A state isn't counted if a carrier has over 30% of its weight spread on the far half of the atoms, so shallow, hydrogen-like levels are missing, and such a donor or acceptor shows as charged across the gap. Nor is one in which the host breaks down at an extreme charge, by joining its anions with more holes than the parts bring or by further atoms leaving their sites, though most that have a milder charge's shape do count, as do most pairs with v_O at +2. Such states weren't searched in full. A state's energy is its cell's less the perfect cell's, with its electrons exchanged at the valence band's top and no reservoir for its atoms. Its nearest atoms are in Å from its middle. An atom's moment is the spin in its share of the cell, which can be a neighbour's dangling bond's. A small v is a vacancy.", "notes_with_values_in_HSE06_unless_they_name_another_method": ["Some of these results are doubtful; see the notes after them."], "band_gap_eV": {"HSE06": 5.21, "PBE0": 5.97, "r2SCAN": 4.16}, "binding_energies": {"at_fixed_charge": [{"reaction": "Nb_Zr(+1) + Sr_Zr(0) + h⁺ → Nb_Zr–Sr_Zr(+2)", "doubt": "Undecided, since in HSE06 it would move by -0.6 eV with the rearranged states that aren't counted.", "binding_eV": {"HSE06": 0.64}}, {"reaction": "Nb_Zr(+1) + Sr_Zr(0) → Nb_Zr–Sr_Zr(+1)", "binding_eV": {"HSE06": 0.16, "PBE0": 0.16, "r2SCAN": 0.17, "r2SCAN_in_the_large_cell": 0.16}}, {"reaction": "Nb_Zr(+1) + Sr_Zr(-2) → Nb_Zr–Sr_Zr(-1)", "binding_eV": {"HSE06": 0.58, "PBE0": 0.58, "r2SCAN": 0.56, "r2SCAN_in_the_large_cell": 0.56}}, {"reaction": "Nb_Zr(0) + Sr_Zr(-2) → Nb_Zr–Sr_Zr(-2)", "binding_eV": {"HSE06": 0.16, "PBE0": 0.16, "r2SCAN": 0.19, "r2SCAN_in_the_large_cell": 0.18}}, {"reaction": "Nb_Zr(-1) + Sr_Zr(-2) → Nb_Zr–Sr_Zr(-3)", "binding_eV": {"HSE06": -0.25, "PBE0": -0.26, "r2SCAN": -0.21, "r2SCAN_in_the_large_cell": -0.22}}], "by_fermi_level_in_HSE06": [{"fermi_level": "the host's own trapped hole's", "reaction": "Nb_Zr(+1) + Sr_Zr(+2) + e⁻ → Nb_Zr–Sr_Zr(+2)", "doubt": "Undecided, since in HSE06 it would move by -1.4 eV with the rearranged states that aren't counted.", "binding_eV": {"HSE06": 0.29}}, {"fermi_level": "mid-gap", "reaction": "Nb_Zr(+1) + Sr_Zr(-2) → Nb_Zr–Sr_Zr(-1)", "binding_eV": {"HSE06": 0.58}}, {"fermi_level": "the conduction band's bottom", "reaction": "Nb_Zr(-1) + Sr_Zr(-2) → Nb_Zr–Sr_Zr(-3)", "binding_eV": {"HSE06": -0.25}}], "between_neutral_defects_in_HSE06": {"binding_eV": {"HSE06": 2.75}, "with_their_carriers_in_the_crystal": []}, "further_apart_in_r2SCAN": {"charge": -1, "about": "Some pairings beyond nearest neighbours, on the nearest pair's kinds of site, each relaxed once at its spin, with no search. A negative energy means that it's bound more strongly.", "pairings": [{"sites_apart_Å": 4.56, "energy_above_the_nearest_pair_eV": {"r2SCAN": 0.3}}]}}, "stable_charges_in_HSE06": [2, 1, -1, -2, -3], "charge_transition_levels": [{"transition": "(+2/+1)", "above_valence_band_eV": {"HSE06": 0.65, "r2SCAN": -0.05}, "below_conduction_band_in_HSE06_eV": 4.56}, {"transition": "(+1/-1)", "above_valence_band_eV": {"HSE06": 1.07, "PBE0": 1.45, "r2SCAN": 0.32, "r2SCAN_in_the_large_cell": 0.34}, "below_conduction_band_in_HSE06_eV": 4.14}, {"transition": "(-1/-2)", "above_valence_band_eV": {"HSE06": 4.21, "PBE0": 4.6, "r2SCAN": 3.6, "r2SCAN_in_the_large_cell": 3.6}, "below_conduction_band_in_HSE06_eV": 0.99}, {"transition": "(-2/-3)", "above_valence_band_eV": {"HSE06": 4.84, "PBE0": 5.24, "r2SCAN": 4.12, "r2SCAN_in_the_large_cell": 4.12}, "below_conduction_band_in_HSE06_eV": 0.37}], "levels_of_metastable_charges_between": [{"transition": "(+1/0)", "above_valence_band_eV": {"HSE06": 1.2, "r2SCAN": 0.42}, "below_conduction_band_in_HSE06_eV": 4.01}, {"transition": "(0/-1)", "above_valence_band_eV": {"HSE06": 0.94, "r2SCAN": 0.22}, "below_conduction_band_in_HSE06_eV": 4.26}], "parts_alone": {"Nb_Zr": {"stable_charges_in_HSE06": [1, 0, -1], "charge_transition_levels": [{"transition": "(+1/0)", "above_valence_band_eV": {"HSE06": 3.79, "PBE0": 4.17, "r2SCAN": 3.23, "r2SCAN_in_the_large_cell": 3.22}, "below_conduction_band_in_HSE06_eV": 1.42}, {"transition": "(0/-1)", "above_valence_band_eV": {"HSE06": 4.43, "PBE0": 4.82, "r2SCAN": 3.72, "r2SCAN_in_the_large_cell": 3.72}, "below_conduction_band_in_HSE06_eV": 0.77}]}, "Sr_Zr": {"stable_charges_in_HSE06": [2, 0, -2], "charge_transition_levels": [{"transition": "(+2/0)", "above_valence_band_eV": {"HSE06": 0.35, "PBE0": 0.72}, "below_conduction_band_in_HSE06_eV": 4.86}, {"transition": "(0/-2)", "above_valence_band_eV": {"HSE06": 1.28, "PBE0": 1.67, "r2SCAN": 0.52, "r2SCAN_in_the_large_cell": 0.53}, "below_conduction_band_in_HSE06_eV": 3.93}], "levels_of_metastable_charges_between": [{"transition": "(+2/+1)", "above_valence_band_eV": {"HSE06": 0.53, "PBE0": 0.91}, "below_conduction_band_in_HSE06_eV": 4.68}, {"transition": "(+1/0)", "above_valence_band_eV": {"HSE06": 0.17, "PBE0": 0.54, "r2SCAN": -0.39, "r2SCAN_in_the_large_cell": -0.35}, "below_conduction_band_in_HSE06_eV": 5.03}, {"transition": "(0/-1)", "above_valence_band_eV": {"HSE06": 1.52, "PBE0": 1.9, "r2SCAN": 0.61, "r2SCAN_in_the_large_cell": 0.63}, "below_conduction_band_in_HSE06_eV": 3.69}, {"transition": "(-1/-2)", "above_valence_band_eV": {"HSE06": 1.05, "PBE0": 1.43, "r2SCAN": 0.42, "r2SCAN_in_the_large_cell": 0.43}, "below_conduction_band_in_HSE06_eV": 4.16}]}}, "states": [{"method": "HSE06", "charge": 2, "stable_for_fermi_levels_eV": [0.0, 0.65], "net_spin_μB": 1, "structure": "One Sr lies on a 7-fold site of Zr, with 7 O at 2.26 to 2.55 Å. One O lies between the sites, with 1 O at 1.31 Å, 2 Zr at 2.37 to 2.60 Å and 1 Sr at 2.48 Å. One Nb lies on a 7-fold site of Zr, with 6 O at 1.90 to 2.24 Å. A 3-fold site of O is empty, 2.18 Å from the Sr, 1.50 Å from the O and 2.36 Å from the Nb. Its largest moments, in μB, are 0.47 on O and 0.42 on O.", "energy_eV": {"HSE06": 277.227}, "of_which_Kumagai_Oba_correction_eV": 0.283, "nearest_atoms": ["Sr 0.65 1.56 -0.61", "O -0.46 -0.49 -1.47", "Nb 0.33 -0.88 2.08", "O -0.47 0.29 -2.52", "O -1.25 -1.68 1.41", "O 1.62 0.14 1.08", "O 0.90 -2.26 3.30", "O -0.85 0.61 2.53", "O 1.35 0.19 3.63", "Zr -2.40 -1.31 -0.37", "O 1.29 -2.36 0.71", "O 1.52 3.01 0.88", "O -1.36 2.46 -1.12", "O 1.90 3.02 -1.99", "O -1.11 -2.79 -1.00", "O 2.26 0.13 -1.84", "Zr 1.22 -0.96 -3.39", "O -3.01 0.22 -1.71", "O -0.56 -2.02 -3.70", "O -3.30 0.27 0.91", "O 1.79 -2.41 -1.94"], "next_state_found": {"method": "HSE06", "higher_by_eV": {"HSE06": 0.26}, "net_spin_μB": 1, "structure": "One Nb lies on a 7-fold site of Zr, with 7 O at 1.91 to 2.38 Å. One Sr lies on a 7-fold site of Zr, with 7 O at 2.26 to 2.94 Å. Those two atoms are 3.44 Å apart. Of the host's other atoms, these have drawn together: O–O from 2.80 to 1.45 Å. Its largest moments, in μB, are 0.68 on O and 0.29 on O."}}, {"method": "HSE06", "charge": 1, "stable_for_fermi_levels_eV": [0.65, 1.07], "net_spin_μB": 0, "structure": "One Sr lies on a 7-fold site of Zr, with 7 O at 2.27 to 2.48 Å. One O lies between the sites, with 1 O at 1.44 Å, 2 Zr at 2.29 to 2.37 Å and 1 Sr at 2.43 Å. One Nb lies on a 7-fold site of Zr, with 6 O at 1.90 to 2.23 Å. A 3-fold site of O is empty, 2.12 Å from the Sr, 1.56 Å from the O and 2.37 Å from the Nb.", "energy_eV": {"HSE06": 277.878}, "of_which_Kumagai_Oba_correction_eV": 0.061, "nearest_atoms": ["Sr 0.62 1.51 -0.62", "O -0.43 -0.49 -1.50", "Nb 0.34 -0.86 2.10", "O -0.38 0.48 -2.56", "O -1.25 -1.66 1.43", "O 1.64 0.15 1.11", "O 0.89 -2.24 3.33", "O -0.84 0.64 2.54", "Zr -2.29 -1.26 -0.42", "O 1.34 0.21 3.65", "O 1.30 -2.35 0.74", "O -1.37 2.52 -1.07", "O 1.50 3.01 0.90", "Zr 1.10 -0.89 -3.27", "O 1.90 3.03 -1.97", "O 2.32 0.14 -1.78", "O -1.12 -2.86 -0.95", "O -0.59 -2.03 -3.69", "O -3.00 0.26 -1.71", "O -3.28 0.31 0.91", "O 1.77 -2.40 -1.89"], "next_state_found": {"method": "HSE06", "higher_by_eV": {"HSE06": 0.12}, "net_spin_μB": 0, "structure": "One Nb lies on a 7-fold site of Zr, with 7 O at 1.93 to 2.35 Å. One Sr lies on a 7-fold site of Zr, with 7 O at 2.27 to 2.93 Å. Those two atoms are 3.44 Å apart. Of the host's other atoms, these have drawn together: O–O from 2.80 to 1.45 Å."}}, {"method": "HSE06", "charge": 0, "stable_for_fermi_levels_eV": null, "net_spin_μB": 1, "structure": "One Nb lies on a 7-fold site of Zr, with 7 O at 1.83 to 2.31 Å. One Sr lies on a 7-fold site of Zr, with 7 O at 2.34 to 2.47 Å. Those two atoms are 3.98 Å apart. Its largest moments, in μB, are 0.54 on O and 0.44 on O.", "energy_eV": {"HSE06": 279.078}, "of_which_Kumagai_Oba_correction_eV": 0}, {"method": "HSE06", "charge": -1, "stable_for_fermi_levels_eV": [1.07, 4.21], "net_spin_μB": 0, "structure": "One Nb lies on a 7-fold site of Zr, with 7 O at 1.83 to 2.28 Å. One Sr lies on a 7-fold site of Zr, with 7 O at 2.28 to 2.45 Å. Those two atoms are 4.01 Å apart.", "energy_eV": {"HSE06": 280.021}, "of_which_Kumagai_Oba_correction_eV": 0.095, "nearest_atoms": ["Nb 1.44 -1.37 -0.21", "Sr -1.44 1.37 0.21", "O -0.09 -0.42 -0.51", "O 0.34 -2.82 0.48", "O 2.98 -2.42 -1.13", "O 2.13 0.07 1.14", "O 0.76 -2.00 -2.10", "O 2.58 -2.38 1.45", "O 0.50 2.48 0.64", "O 2.54 0.22 -1.42", "O -2.27 2.94 -1.33", "O -0.63 0.59 2.34", "O -2.63 0.14 -1.54", "O -3.17 0.07 1.35", "O -2.72 3.00 1.53"], "next_state_found": {"method": "HSE06", "higher_by_eV": {"HSE06": 0.02}, "net_spin_μB": 0, "structure": "One Nb lies on a 7-fold site of Zr, with 7 O at 1.83 to 2.29 Å. One Sr lies on a 7-fold site of Zr, with 7 O at 2.28 to 2.46 Å. Those two atoms are 3.48 Å apart."}}, {"method": "HSE06", "charge": -2, "stable_for_fermi_levels_eV": [4.21, 4.84], "net_spin_μB": 1, "structure": "One Nb lies on a 7-fold site of Zr, with 7 O at 1.94 to 2.29 Å. One Sr lies on a 7-fold site of Zr, with 7 O at 2.29 to 2.48 Å. Those two atoms are 3.34 Å apart. Its largest moments, in μB, are 0.74 on Nb.", "energy_eV": {"HSE06": 284.236}, "of_which_Kumagai_Oba_correction_eV": 0.349, "nearest_atoms": ["Nb 1.23 -0.19 1.11", "Sr -1.23 0.19 -1.11", "O 0.79 -0.80 -0.68", "O -0.41 0.96 1.05", "O 0.03 -1.66 1.84", "O 1.90 1.33 2.53", "O 2.33 -1.19 2.74", "O 2.98 -1.31 0.15", "O 2.35 1.41 -0.10", "O -0.04 2.00 -1.87", "O -2.08 -1.37 -2.66", "O -2.96 1.49 0.02", "O -2.52 -1.43 0.20", "O -2.49 1.42 -2.86"], "next_state_found": {"method": "HSE06", "higher_by_eV": {"HSE06": 0.16}, "net_spin_μB": 1, "structure": "One Nb lies on a 7-fold site of Zr, with 7 O at 2.05 to 2.27 Å. One Sr lies on a 7-fold site of Zr, with 7 O at 2.28 to 2.47 Å. Those two atoms are 4.05 Å apart. Its largest moments, in μB, are 0.74 on Nb."}}, {"method": "HSE06", "charge": -3, "stable_for_fermi_levels_eV": [4.84, 5.21], "net_spin_μB": 2, "structure": "One Nb lies on a 7-fold site of Zr, with 7 O at 2.03 to 2.30 Å. One Sr lies on a 7-fold site of Zr, with 7 O at 2.28 to 2.49 Å. Those two atoms are 3.37 Å apart. Its largest moments, in μB, are 1.40 on Nb.", "energy_eV": {"HSE06": 289.075}, "of_which_Kumagai_Oba_correction_eV": 0.753, "nearest_atoms": ["Nb 1.27 -0.18 1.10", "Sr -1.27 0.18 -1.10", "O 0.69 -0.92 -0.70", "O -0.46 0.99 1.03", "O -0.03 -1.73 1.85", "O 1.88 1.38 2.59", "O 2.36 -1.23 2.76", "O 2.32 1.43 -0.11", "O 2.99 -1.33 0.10", "O -0.07 1.98 -1.89", "O -2.11 -1.38 -2.66", "O -2.57 -1.44 0.19", "O -3.02 1.48 0.01", "O -2.53 1.40 -2.87"], "next_state_found": {"method": "HSE06", "higher_by_eV": {"HSE06": 0.06}, "net_spin_μB": 2, "structure": "One Sr lies on a 7-fold site of Zr, with 7 O at 2.29 to 2.47 Å. One Nb lies on a 7-fold site of Zr, with 7 O at 2.13 to 2.25 Å. Those two atoms are 3.97 Å apart. Its largest moments, in μB, are 1.45 on Nb."}}, {"method": "HSE06", "charge": -5, "stable_for_fermi_levels_eV": null, "net_spin_μB": 0, "structure": "One Nb lies 0.36 Å from a 7-fold site of Zr, with 7 O at 2.07 to 2.35 Å. One Sr lies on a 7-fold site of Zr, with 7 O at 2.29 to 2.55 Å. Those two atoms are 3.46 Å apart.", "energy_eV": {"HSE06": 300.695}, "of_which_Kumagai_Oba_correction_eV": 1.889}], "search": {"charges_tried": [-5, -4, -3, -2, -1, 0, 1, 2], "r2SCAN_relaxations_in_the_small_cell": 453, "r2SCAN_relaxations_in_the_main_cell": 51, "HSE06_relaxations": 42}, "host_crystal": {"lattice": "relaxed in r²SCAN", "primitive_cell_Å": ["5.1540 0.0000 -0.0098", "0.0000 5.2256 0.0000", "-0.8618 0.0000 5.2606"], "atoms_Å": ["Zr 0.9036 0.2201 1.5249", "Zr 3.3885 5.0055 3.7259", "Zr 3.8195 2.8328 1.0956", "Zr 0.4727 2.3927 4.1552", "O -0.1904 3.8812 2.7459", "O 4.4826 1.3444 2.5049", "O 4.0516 1.2684 5.1352", "O 0.2405 3.9572 0.1156", "O 1.6574 0.8734 3.4432", "O 2.6348 4.3522 1.8076", "O 2.2039 3.4861 4.4379", "O 2.0883 1.7394 0.8129"], "static_permittivity_in_r2SCAN_xx_yy_zz": [22.5, 21.0, 16.8], "supercells": {"small": {"atoms": 72, "nearest_image_Å": 9.6}, "main": {"atoms": 144, "nearest_image_Å": 12.5, "matrix": [[-1, -2, -1], [1, -2, 1], [-2, 1, 1]], "k_point": [0.23, -0.23, 0.208]}, "large": {"atoms": 288, "nearest_image_Å": 16}}}, "notes_on_the_results": {"notes_with_values_in_HSE06_unless_they_name_another_method": ["Nb_Zr–Sr_Zr(+2) has more of the host's atoms off their sites than at -1, so its further carriers may be held by the rearranged host as much as by the defect.", "Nb_Zr–Sr_Zr(+2) wasn't searched in full, and its shape wasn't carried to further charges.", "Nb_Zr–Sr_Zr(+1) has more of the host's atoms off their sites than at -1, so its further carriers may be held by the rearranged host as much as by the defect.", "Nb_Zr(+3) has a state in which atoms of the host have joined or left their sites to take the further holes, which isn't counted. It would lie under the less positive charges for a Fermi level below 0.44 eV.", "Sr_Zr(+2) has more bonds between the host's anions than at -2, so its further holes may be held by the rearranged host as much as by the defect.", "Sr_Zr(0) has more of the host's atoms off their sites than at -2, so its further carriers may be held by the rearranged host as much as by the defect.", "Sr_Zr(+1) has a state in which atoms of the host have joined or left their sites to take the further holes, which isn't counted. It would lie under the less positive charges for a Fermi level below 0.81 eV.", "Sr_Zr(+2) has a state in which atoms of the host have joined or left their sites to take the further holes, which isn't counted. It would lie under the less positive charges for a Fermi level below 0.77 eV. The state that is given lies 0.84 eV above it.", "In HSE06 the host traps a hole by itself, 0.17 eV from the band's edge, so a further one that a defect holds no more than 0.05 eV deeper isn't counted."]}, "run_times": ["search of many r²SCAN relaxations, four at a time, in the small cell, 12 runs (72 atoms): 724 to 1,734 s each on 16 vCPUs (AMD EPYC, Intel Xeon).", "r²SCAN relaxation, in the main cell, 53 runs: 39 to 445 s each on 8 vCPUs (AMD EPYC, Intel Xeon).", "HSE06 band edges, in the primitive cell (12 atoms): 15 s on 32 vCPUs (AMD EPYC).", "r²SCAN band edges, in the primitive cell, 2 runs (12 atoms): 4 to 33 s each on 32 vCPUs (AMD EPYC).", "HSE06 relaxation, in the main cell, 43 runs: 6 to 32 s each on one H100.", "r²SCAN relaxation, in the large cell, 6 runs: 4 to 11 s each on one H100.", "PBE0 relaxation, in the main cell, 6 runs: 5 to 21 s each on one H100.", "PBE0 band edges, in the primitive cell (12 atoms): 13 s on 32 vCPUs (AMD EPYC)."]}